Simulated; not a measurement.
{"formula": "ZrFeIn5", "space_group": "P4/mmm", "property": "electric field gradients and quadrupole couplings", "method": {"name": "r²SCAN", "program": "dft", "known_error": "In our tests on 74 crystals, none a known magnet or with a U, 83 quadrupole couplings lay typically 10% from the measured ones, but small ones can be far off, and in four salts with nearly degenerate d orbitals Fe's Mössbauer splittings were mostly 1.6 to 3 times too large."}, "notes": ["The gradients are for atoms at rest. Vzz is the tensor's principal value of largest size. A coupling is the size of eQVzz/h, for the isotope's tabulated quadrupole moment Q (Stone, IAEA, INDC(NDS)-0833, 2021). A site's number counts its element's sites in the structure's order.", "Spin–orbit coupling is left out, which can move the gradients at and beside In. In our tests it moved some heavy elements' by next to nothing, and Bi's in Bi₂Se₃ by over half.", "The gradients are those of the magnetic state, whose order, uneven filling of the orbitals or slight distortion can give a site a gradient or an asymmetry that the structure's symmetry forbids. Where it makes a site's atoms differ, the largest is given. An NQR line leaves out the hyperfine field of that order, which would split it.", "The remaining notes are on the crystal's structure and ground state.", "r²SCAN puts the magnetic metals Cr, Fe and Co too low in energy beside many of their compounds, so one that has been made can seem unstable, most of all where that element is among its competing phases.", "r²SCAN can give a metal moments that are too large, or that the real one lacks, and can choose the wrong order."], "caution": "Some of these results are doubtful; see the notes after them.", "structure": {"cell": {"a": 4.492, "c": 7.445}, "sites": [["Zr", "1a", 0, 0, 0], ["Fe", "1b", 0, 0, 0.5], ["In", "1c", 0.5, 0.5, 0], ["In", "4i", 0, 0.5, 0.2991]], "relaxed_in": "r²SCAN", "starting_structure": "a guess, made by putting other elements into a known structure and scaling its cell"}, "values": {"sites": {"Zr": {"Vzz_1e21_V_per_m2": -1.56, "asymmetry": 0.0, "isotope": "91Zr", "quadrupole_coupling_size_MHz": 6.65, "highest_NQR_line_MHz": 2.0}, "Fe": {"Vzz_1e21_V_per_m2": 1.37, "asymmetry": 0.0}, "In1": {"Vzz_1e21_V_per_m2": 12.9, "asymmetry": 0.0, "Vzz_axis": "along c", "isotope": "115In", "quadrupole_coupling_size_MHz": 241, "highest_NQR_line_MHz": 40.2}, "In2": {"Vzz_1e21_V_per_m2": 16.5, "asymmetry": 0.4, "Vzz_axis": "at right angles to c", "isotope": "115In", "quadrupole_coupling_size_MHz": 307, "highest_NQR_line_MHz": 50.6}}}, "ground_state": {"method": "r²SCAN", "program": "dft", "energy_above_hull_meV_per_atom": 86, "magnetic_order": "antiferromagnetic"}, "notes_on_the_results": {"notes": ["By Löwdin's projections, In1's p orbital along the axis of Vzz holds 0.60 electrons, and the two across it 0.76 each on average; In2's p orbital along the axis of Vzz holds 0.58 electrons, and the two across it 0.79 each on average. These counts move charge from anions to cations, so they compare only between sites with like neighbours, and to about 0.03 electron. In our tests such counts followed large changes of a gradient, but not always those of about 10%.", "At Zr and Fe, a coarser mesh of k-points may change the gradient by up to a quarter, or by 0.04 × 10²¹ V/m² where it is small."]}, "run_times": {"this_property": ["r²SCAN single point with electric field gradients, 2 runs (14 atoms, spin-polarised): 23 s (288 k-points) and 44 s (600 k-points) on 16 vCPUs (AMD EPYC).", "r²SCAN single point (14 atoms, 288 k-points, spin-polarised): 26 s on 16 vCPUs (AMD EPYC).", "Together these used 25 vCPU-minutes."]}}